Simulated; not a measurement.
{"formula": "LiTlReBr6", "space_group": "P-31c", "property": "effective masses", "method": {"name": "r²SCAN+rVV10 without spin–orbit coupling or phonons, as the bare bands' conductivity masses, averaged over each edge's carriers at 300 K", "program": "The DFT code and BoltzTraP2 26.3.1"}, "notes": ["A carrier's mass is the harmonic mean over directions.", "The distance to the next band is the least at one k-point, among the states within 0.1 eV of the edge.", "The masses are averaged over magnetic domains.", "Spin–orbit coupling on its heavy atoms can change the masses markedly.", "The moments are held in their order, which a real crystal may have lost at 300 K. Another order, even of nearly the same energy, can halve or double a heavy mass.", "The remaining notes are on the crystal's structure and ground state.", "Without a U, the gap in r²SCAN+rVV10 of a compound with moments on an open d shell can be several times too narrow.", "With spin–orbit coupling a gap in r²SCAN+rVV10 is usually too narrow, so it needn't be nearer the real one than the gap without.", "The magnetic orders were compared without spin–orbit coupling, which is strong on Re, and can change which is lowest.", "r²SCAN+rVV10 can choose the wrong magnetic order, or give one to a crystal that really has none."], "caution": "Some of these results are doubtful; see the notes after them.", "structure": {"cell": {"a": 6.783, "c": 13.984}, "sites": [["Li", "2c", "1/3", "2/3", 0.25], ["Tl", "2b", 0, 0, 0], ["Re", "2d", "2/3", "1/3", 0.25], ["Br", "12i", 0.0195, 0.378, 0.6452]], "relaxed_in": "r²SCAN+rVV10", "starting_structure": "a calculated one from the Alexandria database"}, "values": {"electron_mass_mₑ": 5.2, "electron_masses_by_direction_mₑ": {"in the ab plane": 4.9, "along c": 6.1}, "electron_density_of_states_mass_mₑ": 6.0, "effective_density_of_conduction_states_at_300_K_per_cm3": 3.7e+20, "distance_to_the_next_conduction_band_of_its_spin_eV": 0.0, "hole_mass_mₑ": 2.9, "hole_masses_by_direction_mₑ": {"in the ab plane": 3.1, "along c": 2.6}, "hole_density_of_states_mass_mₑ": 3.1, "effective_density_of_valence_states_at_300_K_per_cm3": 1.4e+20, "distance_to_the_next_valence_band_of_its_spin_eV": 0.0}, "ground_state": {"method": "r²SCAN+rVV10", "program": "dft", "energy_above_hull_meV_per_atom": 60, "magnetic_order": "antiferromagnetic"}, "notes_on_the_results": {"notes": ["The magnetic cell is twice as large as the crystal's primitive cell. That folds the bands, so the next band can be the same one, brought from another wavevector.", "The remaining notes are on the crystal's structure and ground state.", "The ground state's band edges weren't searched for again with spin–orbit coupling, so its gap with that may be too wide."], "on_the_method": {"known_error": "We have no test on magnets or on bands as narrow as its electrons', whose masses depend strongly on the functional, and whose real carriers often hop as small polarons."}}, "run_times": {"this_property": ["r²SCAN+rVV10 single point with band energies, 9 runs (36 atoms, 54 k-points, spin-polarised): from 21 s (bands at 1 k-point) to 8.3 min (bands at 160 k-points) on 16 vCPUs, summing to 37 min.", "BoltzTraP2, band interpolation and Boltzmann transport (36 atoms, 26 bands, 392 irreducible k-points): 19 s on 4 vCPUs (AMD EPYC).", "Together these used 9.9 vCPU-hours."]}}